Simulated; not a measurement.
{"formula": "SrNdAgSe2S", "space_group": "Cmcm", "property": "refractive index and optical absorption", "method": {"name": "r²SCAN+rVV10 by independent particles, moved to HSE06's gap, without excitons, local fields, phonons or spin–orbit coupling", "program": "our DFT code", "known_error": "We have no test with 4f electrons held in the core, and in our tests on 54 other crystals with direct gaps over 1.2 eV, it missed the refractive index measured below the gap by 3% on average."}, "notes": ["The 4f electrons of Nd are held in the core, so every transition from or to them is missing, and the real crystal can absorb light below these onsets.", "The onsets share the error of HSE06's gap. In our tests on 80 compounds of Cu or Ag, HSE06 missed the measured gap by 0.35 eV on average, and was usually too narrow.", "Coordinates of k are in the reciprocal axes of the conventional cell.", "The remaining notes are on the crystal's structure and ground state.", "Nd is calculated as trivalent, with its 4f electrons held in the core, so their moment and levels are left out. Its PAW file is pslibrary's, regenerated with an added f projector that was set by agreement with VASP.", "r²SCAN+rVV10 puts Cu's and Ag's filled d levels too high, so such a compound's gap is typically 0.6 to 1.1 eV too narrow, and can close."], "values": {"refractive_index_at_long_wavelengths": 2.57, "electronic_permittivity": 6.6, "refractive_index_at_589_nm": 2.78, "refractive_index_at_589_nm_by_polarisation": {"along a": 2.83, "along b": 2.79, "along c": 2.73}, "birefringence_at_long_wavelengths": 0.064, "birefringence_at_589_nm": 0.1, "abbe_number": null, "onset_of_direct_absorption_at_1_per_μm_eV": 2.58, "onset_above_band_gap_eV": 0.49, "onset_of_direct_absorption_at_10_per_μm_eV": 3.23, "direct_absorption_at_589_nm_per_μm": 0, "efficiency_of_an_ideal_solar_cell_0.5_μm_thick_by_direct_absorption_percent": 8.5}, "structure": {"cell": {"a": 4.199, "b": 13.637, "c": 10.586}, "sites": [["Ag", "4c", 0, 0.4766, 0.25], ["Sr", "4c", 0, 0.7427, 0.25], ["Nd", "4a", 0, 0, 0], ["Se", "8f", 0, 0.3531, 0.0608], ["S", "4c", 0, 0.0853, 0.25]], "relaxed_in": "r²SCAN+rVV10", "starting_structure": "a calculated one from the Open Quantum Materials Database"}, "ground_state": {"method": "r²SCAN+rVV10", "program": "our DFT code", "energy_above_hull_meV_per_atom": 11, "magnetic_order_without_4f_moments": "none"}, "notes_on_the_results": {"notes": ["Every transition is moved up by 0.49 eV, which makes the least direct gap 2.51 eV, as in HSE06. The band gap in HSE06 is 2.09 eV, and without phonons nothing is absorbed between the two.", "The transition across r²SCAN+rVV10's least direct gap, at a point near k = (0, 0.5, 0), is weak: its Kane energy 2|p|²/m is 0.14 eV, as a mean over polarisations (0.00 along a, 0.00 along b and 0.43 along c). The first transition at that point whose mean Kane energy is 1 eV or more lies 0.92 eV higher.", "Some polarisation reaches 1 per μm at 2.54 eV, and each has done so by 2.65 eV. But they don't all reach it at once until 2.90 eV. By axis, it is first reached at 2.57 eV along a, 2.65 eV along b and 2.54 eV along c.", "Up to 10 eV, the mean ε₂, smoothed by 0.1 eV, has peaks of 9.1 at 4.2 eV and 8.9 at 5.4 eV.", "The mean index rises by 0.2498 from 656 to 486 nm, for an Abbe number of 7.1, which doesn't count, since the crystal absorbs at or near those wavelengths.", "Sunlight (AM1.5G) offers 12.7 mA/cm² above the band gap of 2.09 eV, of which a film 500 nm thick on a mirror, with no reflection at its front, absorbs 5.2 by direct transitions. With only the radiative loss of a perfect absorber with that gap, a film's efficiency would be 8.5%. With so indirect a gap a real film also absorbs with a phonon's help, as silicon does, and could be far more efficient."]}, "run_times": {"this_property": ["Our DFT code, HSE06 single point with band energies (12 atoms, 48 k-points, bands at 2 k-points): 3.3 min on 16 vCPUs (Intel Xeon).", "Our DFT code, r²SCAN+rVV10 single point with independent-particle optics (12 atoms, 81 k-points, 154 bands, k·p interpolation between the k-points): 2.9 min on 4 vCPUs (Intel Xeon).", "Our DFT code, r²SCAN+rVV10 single point with independent-particle optics (12 atoms, 81 k-points, 1 k-point for the optics, 42 empty bands): 66 s on 4 vCPUs (Intel Xeon).", "Together these used 69 vCPU-minutes."]}}